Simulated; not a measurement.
{"formula": "Tl3FeCl5", "space_group": "I422", "property": "band gap and magnetic moments under pressure", "method": {"name": "r²SCAN+U+rVV10 (U = 2.5 eV on Fe), from cells of slightly less and more volume with the shape and atoms relaxed, at 0 K", "program": "dft", "known_error": "In our tests of r²SCAN on nine mostly stiff crystals without moments, the gap's dE/d ln V was on average 1.0 eV from the measured one and its dE/dP 7 meV per GPa, though a soft crystal's error per GPa can be many times that, and those tests say nothing of a magnet's slopes."}, "notes": ["The slopes leave out spin–orbit coupling, which can change them.", "The remaining notes are on the crystal's structure and ground state.", "In our tests on five chlorides and bromides, the gap in r²SCAN with a U was up to 1.5 eV too narrow.", "r²SCAN+U+rVV10 can choose the wrong magnetic order, or give one to a crystal that really has none.", "With a U, an order of the d orbitals can distort a crystal far more than it really does."], "caution": "Some of these results are doubtful; see the notes after them.", "values": {"gap_slope_with_pressure_meV_per_GPa": -35.6, "gap_slope_with_log_volume_eV": 0.85, "least_direct_gap_slope_with_log_volume_eV": 1.03, "log_moment_slope_with_log_volume": 0.01, "hydrostatic_bulk_modulus_GPa": 23.7}, "structure": {"cell": {"a": 8.203, "c": 14.691}, "sites": [["Tl", "2a", 0, 0, 0], ["Tl", "2b", 0, 0, 0.5], ["Tl", "8j", 0.155, 0.655, 0.25], ["Fe", "4c", 0, 0.5, 0], ["Cl", "4e", 0, 0, 0.26], ["Cl", "16k", 0.152, 0.3368, 0.0961]], "relaxed_in": "r²SCAN+U+rVV10 (U = 2.5 eV on Fe)", "starting_structure": "a calculated one from the Materials Project"}, "ground_state": {"method": "r²SCAN+U+rVV10", "program": "dft", "energy_above_hull_meV_per_atom": 27, "band_gap_eV": 2.84, "band_gap_with_spin_orbit_eV": 2.79, "magnetic_order": "antiferromagnetic"}, "notes_on_the_results": {"notes": ["With 2% less and more volume (steps of 0.02 in ln V), and the shape and atoms relaxed, in the same magnetic order, the pressure changes by +0.50 and −0.44 GPa, which is a bulk modulus of 23.7 GPa. Each 1% of volume changes a by 0.39% and c by 0.22%.", "The r²SCAN+U+rVV10 gap changes by −21 meV when squeezed and by +13 meV when stretched, so dE/d ln V is 0.85 eV and dE/dP is −35.6 meV per GPa. The two sides differ, so that slope is rough.", "The least direct gap changes by −24 meV when squeezed and by +18 meV when stretched, so its dE/d ln V is 1.03 eV and its dE/dP is −43.4 meV per GPa.", "The integral of the spin density's size, which is 0.45 μB per atom, changes by −0.01% when squeezed and by +0.01% when stretched, so d ln m/d ln V is 0.01.", "A slope of under 1 eV in the volume is within the method's error, so even its sign is unsure.", "The remaining notes are on the crystal's structure and ground state.", "The crystal's relaxation began in space group I4/mcm with 18 atoms in the primitive cell, and didn't keep that symmetry."]}, "run_times": {"this_property": ["r²SCAN+U+rVV10 relaxation in a fixed cell, 7 runs (18 atoms, 75 k-points, spin-polarised): from 30 s (1 step) to 1.8 min (4 steps) on 16 vCPUs (AMD EPYC), summing to 6.5 min.", "r²SCAN+U+rVV10 single point with band energies, 3 runs (18 atoms, 75 k-points, bands at 33 k-points, spin-polarised): 46 to 55 s each on 16 vCPUs (AMD EPYC), summing to 2.5 min.", "Together these used 2.4 vCPU-hours."]}}